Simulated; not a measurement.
{"series": "IrCp(CO)2* + O* → Ir(CO)2* + cyclo[CH(O)CHCHCHCH]* (Cp is cyclopentadienyl, C5H5), on the clean faces of conductors", "what_changes": "the face", "about": "These values are gathered from the members' own records, and the series may have further members that aren't given here. A pair of members is compared in the methods that have both. The methods disagree on it if two put it in opposite orders, each by more than any stated margin, and it's otherwise too close to tell if one is within that margin. Signs are counted likewise. A percentage is null where the mean size is within the margin. Agreement between methods doesn't show that they're right.", "quantities": [{"quantity": "the reaction's energy, in eV", "methods_and_checks": ["Plane-wave PAW DFT. rev-vdW-DF2 made the structures and vibrations, from starts that learned potentials proposed, and r²SCAN+rVV10, optB88-vdW and RPBE are single points on those structures. optB88-vdW is close kin to rev-vdW-DF2, so their agreement shows little, and RPBE has no dispersion, so it binds large fragments too weakly. A star marks what is adsorbed. Each fragment is alone in its cell on a clean face, where a film that grows is crowded and rough. Energies are electronic, with no zero-point energy unless they say so. Against 9 binding energies of H, O and small molecules on Ru, Rh and Ir, derived from measurements, the mean absolute error was 0.33 eV (29% of the mean size) in rev-vdW-DF2, 0.49 (43%) in r²SCAN+rVV10, 0.33 (29%) in optB88-vdW and 0.29 (25%) in RPBE. In rev-vdW-DF2, all of them were too strong. RPBE's error is mostly that of NH₃ and two alkanes, which it binds too weakly or not at all. In rev-vdW-DF2, 7 differences between them of over 0.2 eV (0.61 on average) were 25% off, and 100% had the right sign. So rev-vdW-DF2 missed our pass mark (0.2 eV and 25%, with differences under 50% off and 85% right in sign). Trends between faces are barely tested. No measured case had a halogen, a precursor or a large ligand, or was on Mo or a compound. In all 26 whole reactions that were checked against tabulated enthalpies (of metal halides, carbonyls and RuO₄), all four methods put the way from the gaseous precursor to the film too far uphill, by a mean 1.6 to 1.9 eV a molecule (47% to 57% of the mean size). Their spread doesn't show this error, and how it's shared among the steps is unknown."], "members": [{"member": "Ir(100)", "note": "IrCp(CO)2* has a ring that lies on the slab, and holds its Ir by only one carbon, so it's well on the way to splitting.", "rev-vdW-DF2": 0.12, "r²SCAN+rVV10": 0.08, "optB88-vdW": 0.07, "RPBE": -0.06}, {"member": "Ir(111)", "note": "IrCp(CO)2* has a ring that lies on the slab, and holds its Ir by only one carbon, so it's well on the way to splitting.", "rev-vdW-DF2": 0.22, "r²SCAN+rVV10": 0.27, "optB88-vdW": 0.17, "RPBE": -0.07}, {"member": "Ir(211)", "note": "IrCp(CO)2* has a ring that lies on the slab, and holds its Ir by only one carbon, so it's well on the way to splitting. IrCp(CO)2* has a pose 0.35 eV lower in rev-vdW-DF2 that counts as broken, though its Ir–C distance is only 2.79 Å, so its energy depends on where a bond is taken to end.", "rev-vdW-DF2": 0.08, "r²SCAN+rVV10": 0.07, "optB88-vdW": 0.08, "RPBE": -0.15}], "agreement": {"margin": 0.05, "all methods but RPBE": {"on_each_member's_sign": {"agree": 3, "disagree": 0}, "on_each_pair's_order": {"agree": 2, "disagree": 0, "too_close_to_tell": 1}}, "all methods": {"on_each_member's_sign": {"agree": 0, "disagree": 3}, "on_each_pair's_order": {"agree": 1, "disagree": 0, "too_close_to_tell": 2}}, "r²SCAN+rVV10 against rev-vdW-DF2": {"on_each_member's_sign": {"agree": 3, "disagree": 0}, "on_each_pair's_order": {"agree": 2, "disagree": 0, "too_close_to_tell": 1}, "mean_difference": 0.0, "mean_absolute_difference_as_percent_of_the_mean_size": 23.8, "mean_absolute_difference_in_changes_between_members_as_percent_of_their_mean_size": 64.3}, "optB88-vdW against rev-vdW-DF2": {"on_each_member's_sign": {"agree": 3, "disagree": 0}, "on_each_pair's_order": {"agree": 2, "disagree": 0, "too_close_to_tell": 1}, "mean_difference": -0.0333, "mean_absolute_difference_as_percent_of_the_mean_size": 23.8, "mean_absolute_difference_in_changes_between_members_as_percent_of_their_mean_size": 35.7}, "RPBE against rev-vdW-DF2": {"on_each_member's_sign": {"agree": 0, "disagree": 3}, "on_each_pair's_order": {"agree": 1, "disagree": 0, "too_close_to_tell": 2}, "mean_difference": -0.233, "mean_absolute_difference_as_percent_of_the_mean_size": 166.7, "mean_absolute_difference_in_changes_between_members_as_percent_of_their_mean_size": 78.6}}}, {"quantity": "the barrier, as the rise from the reactants to the highest of them, the top and the products, in eV", "methods_and_checks": ["Plane-wave PAW DFT. rev-vdW-DF2 made the structures and vibrations, from starts that learned potentials proposed, and r²SCAN+rVV10, optB88-vdW and RPBE are single points on those structures. optB88-vdW is close kin to rev-vdW-DF2, so their agreement shows little, and RPBE has no dispersion, so it binds large fragments too weakly. A star marks what is adsorbed. Each fragment is alone in its cell on a clean face, where a film that grows is crowded and rough. Energies are electronic, with no zero-point energy unless they say so. Against 15 barriers of small molecules on Ru, Rh, Ir and NiAl, derived from measurements (three are those of functionals that match molecular beams, one of them RPBE), the mean absolute error was 0.41 eV (46% of the mean size) in rev-vdW-DF2, 0.50 (55%) in r²SCAN+rVV10, 0.35 (39%) in optB88-vdW and 0.16 (18%) in RPBE. On average rev-vdW-DF2 put the 7 from the gas 0.56 eV (77%) too low, the 5 splittings on the surface 0.29 eV (31%) too low and the 3 recombinations 0.28 eV (22%) too high. In rev-vdW-DF2, 29 differences between them of over 0.2 eV (0.87 on average) were 58% off, and 86% had the right sign. So rev-vdW-DF2 missed our pass mark (0.2 eV and 25%, with differences under 50% off and 85% right in sign). RPBE met it. Trends between faces are barely tested. No measured case had a halogen, a precursor or a large ligand, or was on Mo or a silicide. In all 26 whole reactions that were checked against tabulated enthalpies (of metal halides, carbonyls and RuO₄), all four methods put the way from the gaseous precursor to the film too far uphill, by a mean 1.6 to 1.9 eV a molecule (47% to 57% of the mean size). Their spread doesn't show this error, and how it's shared among the steps is unknown."], "members": [{"member": "Ir(100)", "note": "IrCp(CO)2* has a ring that lies on the slab, and holds its Ir by only one carbon, so it's well on the way to splitting. ", "rev-vdW-DF2": 1.62, "r²SCAN+rVV10": 1.72, "optB88-vdW": 1.49, "RPBE": 1.48}, {"member": "Ir(111)", "note": "IrCp(CO)2* has a ring that lies on the slab, and holds its Ir by only one carbon, so it's well on the way to splitting. ", "rev-vdW-DF2": 1.47, "r²SCAN+rVV10": 1.61, "optB88-vdW": 1.35, "RPBE": 1.31}, {"member": "Ir(211)", "note": "On the lowest proposed path DFT couldn't converge this step's saddle, so the barrier is only an estimate, which may be too high or too low. IrCp(CO)2* has a ring that lies on the slab, and holds its Ir by only one carbon, so it's well on the way to splitting. IrCp(CO)2* has a pose 0.35 eV lower in rev-vdW-DF2 that counts as broken, though its Ir–C distance is only 2.79 Å, so its energy depends on where a bond is taken to end. ", "r²SCAN+rVV10": 2.57, "optB88-vdW": 2.42, "RPBE": 2.65}]}]}